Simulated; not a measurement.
{"formula": "Ti6MnSe2", "space_group": "P-62m", "property": "magnetocrystalline anisotropy and orbital moments", "method": {"name": "r²SCAN with spin–orbit coupling, in the projected form, by second variation, summed by tetrahedra", "program": "dft", "known_error": "On 20 ferromagnetic metals in our tests, given their measured structures and orders, it had the measured easy direction for 16 and the anisotropy constant within a factor of two for 10, but another order can reverse its sign. r²SCAN has no unique form for spins that can tilt. On 60 random magnets with small cells, in the DFT code but with smearing, older PAW data and coarser k-meshes, the spin–orbit part in its multicollinear form, which we trust less, differed from the projected form's by a median of 21%, and had the other sign for 6. In the projected form, second variation came within 10% of self-consistent runs for 56 of the 58 of those that had both."}, "notes": ["The anisotropy is for 0 K, and includes the dipolar energy. We haven't tested the orbital moments against measurements.", "An element's sites are numbered as they come in the structure.", "The remaining notes are on the crystal's structure and ground state.", "r²SCAN can give a metal moments that are too large, or that the real one lacks, and can choose the wrong order."], "values": {"anisotropy_constant_MJ_per_m3": -0.093, "anisotropy_energy_meV_per_magnetic_atom": -0.082, "easy_plane_at_right_angles_to": "c", "direction_is_clear_of_the_k_point_error": true, "spin_magnetisation_T": 0.2, "orbital_moments_μB": {"spins along c": {"Mn": 0.008}, "spins along a": {"Mn": 0.007}}}, "structure": {"cell": {"a": 6.926, "c": 3.401}, "sites": [["Ti", "3f", 0.4147, 0, 0], ["Ti", "3g", 0.7521, 0, 0.5], ["Mn", "1a", 0, 0, 0], ["Se", "2d", "1/3", "2/3", 0.5]], "relaxed_in": "r²SCAN", "starting_structure": "a calculated one from the Open Quantum Materials Database"}, "ground_state": {"method": "r²SCAN", "program": "dft", "energy_above_hull_meV_per_atom": 33, "magnetic_order": "ferromagnetic"}, "notes_on_the_results": {"notes": ["Spin–orbit coupling is added to the collinear state by second variation. In r²SCAN the spin moments within atomic spheres are Ti1 0.21, Ti2 −0.08, Mn 1.92 μB.", "The spins lie in the plane at right angles to c. Along c they cost 0.082 meV per magnetic atom more, so K = −0.093 MJ/m³, to within about 0.012 from the k-points and how they are summed.", "In meV per magnetic atom, the energy along a less that along c is made of −0.071 from spin–orbit coupling in second variation with smearing, −0.013 from removing the smearing and +0.002 from the dipolar fields between the atoms (without a sample's shape). Half the change in each element's spin–orbit energy is Ti −0.022, Mn −0.045, Se −0.004. That splits what two elements cause together equally between them, and would add up to the first part if second order were exact.", "Orbital moments are means over a site's atoms, projected on orthogonalised (Löwdin) atomic orbitals, in second variation, and positive where parallel to the atom's spin.", "The anisotropy field 2|K|/M would be 1.18 T, but no field, magnetic hardness or energy product is given as a value where μ₀M is under 0.2 T.", "The dipolar part is summed over the spin density of the run without spin–orbit coupling. It leaves out each atom's field on itself, taking an atom to be all the points that lie nearest to it. With touching spheres as the atoms, it would be −0.002 meV per magnetic atom, in place of +0.002.", "In its projected form, r²SCAN sees the spin density only along the direction that is being tested, so a tilt of the spins away from that direction has no exchange field.", "The finest k-mesh has 3,168 points. The directions' energies are summed on it by tetrahedra, which have no smearing but converge more slowly with the k-mesh. The density, the spin and orbital moments and the elements' shares have a Gaussian smearing of 0.1 eV. The PAW data and the cutoff, of 528 eV, are the defaults of the DFT code."]}, "run_times": {"this_property": ["r²SCAN single point (9 atoms, 396 k-points, spin-polarised): 64 s on 4 vCPUs (Intel Xeon).", "NumPy and SciPy, dipolar sum over the spin density: 9 s on 4 vCPUs (Intel Xeon).", "r²SCAN single point with force-theorem magnetic anisotropy, continued from the converged state (9 atoms, 396 k-points, 3,168-point k-mesh for the non-self-consistent bands, spin-polarised): 7.9 min on 4 vCPUs (Intel Xeon).", "Together these used 36 vCPU-minutes."]}}